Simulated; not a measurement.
{"formula": "Ca4Sb2O", "space_group": "I4/mmm", "property": "point defect", "of": {"defect": "La on Ca's site", "site": ["Ca", "4e", 0, 0, 0.1651]}, "method": {"name": "r²SCAN+rVV10 supercell at one k-point, searched from several starting structures in PBEsol, corrected for its size, and set against HSE06's band edges", "program": "VASP 6.6.1, with our DFT code for the band edges and the permittivity, and pydefect 0.10.1 for the correction"}, "notes": ["Charges from +1 to −3 were calculated, in a supercell of 49 atoms whose images lie 10.4 Å apart. There, at one mean-value k-point, away from Γ, VASP relaxed 19 defect structures with PBEsol, and then, with r²SCAN+rVV10, the best at each charge that the defect held. A relaxation stops, often at its first step in the second functional, once it is predicted to gain under 4 meV more in the first or 8 meV in the second, and that gain is counted. One that runs out of steps may have up to 50 meV left. The size correction (after Kumagai and Oba) uses a static permittivity of 17 to 33 by axis. Of two sites it is on the one that is lowest at a charge of +1, by 0.37 eV in PBEsol. Its other charges were started only there, and on another site its levels may differ.", "Where La has a partly filled d or f shell, its levels are less sure, since r²SCAN misplaces such a shell.", "Only the nearest neighbours are listed, so longer bonds may be left out.", "The remaining notes are on the crystal's structure and ground state.", "The gap in r²SCAN+rVV10 is typically 20 to 30% too narrow, by our tests.", "With spin–orbit coupling a gap in r²SCAN+rVV10 is usually too narrow, so it needn't be nearer the real one than the gap without."], "caution": "Some of these results are doubtful; see the notes after them.", "structure": {"cell": {"a": 4.668, "c": 16.212}, "sites": [["Ca", "4c", 0, 0.5, 0], ["Ca", "4e", 0, 0, 0.1651], ["Sb", "4e", 0, 0, 0.3607], ["O", "2a", 0, 0, 0]], "relaxed_in": "r²SCAN+rVV10", "starting_structure": "a measured one from the Crystallography Open Database"}, "values": {"host_band_gap_eV": 1.54, "stable_charges": [1, 0], "transition_levels": [{"charges": "+1/0", "above_valence_band_eV": 1.53, "below_conduction_band_eV": 0.01, "kind": "shallow donor"}], "formation_energy_with_fermi_level_at_valence_band_top_eV": {"+1": -1.04, "0": 0.49}, "formation_energy_with_fermi_level_in_mid_gap_eV": -0.27, "growth_for_these_energies": {"favours_the_defect": "most", "chemical_potentials_from_elements_at_0_K_eV": {"La": -0.22, "Ca": -0.31}, "in_equilibrium_with": ["solid CaO from the Materials Project", "solid La₂Sb from the Materials Project", "solid La₉Sb₅O₅ from the Materials Project"]}}, "ground_state": {"method": "r²SCAN+rVV10", "program": "our DFT code", "energy_above_hull_meV_per_atom": 0, "magnetic_order": "none"}, "notes_on_the_results": {"notes": ["Aligned by the mean electrostatic potential, HSE06's valence-band top lies 0.18 eV below r²SCAN+rVV10's, and its conduction-band bottom 0.15 eV above r²SCAN+rVV10's, whose gap is 1.21 eV with the supercell's settings. These values leave out spin–orbit coupling, which narrows the ground state's gap by 0.18 eV. Unless it is said below, a deep level stays put while those edges move, so its depth changes by that edge's shift.", "The level (+1/0) is shallow: no deeper state of its electron was found by a search that began in PBEsol, and a hydrogen-like model with a calculated band mass of 0.26 free-electron masses binds it by under 0.01 eV.", "At a charge of +1, it has 1 O at 2.44 Å and 5 Sb at 3.21 to 3.34 Å, where Ca had 1 O at 2.68 Å and 5 Sb at 3.17 to 3.33 Å.", "With the Fermi level at the valence-band top, the formation energy is 2.24 eV at a charge of −1, 4.13 eV at −2 and 6.55 eV at −3. By these runs those charges are never stable, and in a larger cell the defect may not keep them.", "O₂ is taken as no richer than at 1000 K and 1 bar, and all else is at 0 K. With the Fermi level less than 1.04 eV above the valence-band top its energy is below zero, so it would form until it had pushed the Fermi level back."], "on_the_method": {"known_error": "Twenty donors' levels were 0.15 eV from measured ones on average, but the seven deeper than 0.1 eV were 0.4 off and the worst 1.4; formation energies were 0.5 eV off for Schottky and Frenkel pairs, nearly all in halides, and a like calculation of neutral oxygen vacancies was 0.8 eV off."}}, "run_times": {"this_property": ["Our DFT code, r²SCAN single point, 2 runs (7 atoms): 6 s (75 k-points) and 7 s (243 k-points) on 4 vCPUs (Intel Xeon Platinum 8488C).", "Our DFT code, r²SCAN single point with band energies, 5 runs (7 atoms, 75 k-points): from 4 s (bands at 5 k-points) to 8 s (bands at 55 k-points) on 4 vCPUs, summing to 29 s.", "Our DFT code, HSE06 single point with band energies (7 atoms, 147 k-points, bands at 2 k-points): 58 s on 16 vCPUs (AMD EPYC).", "Our DFT code, r²SCAN single point with band energies (7 atoms, 147 k-points, bands at 4 k-points): 7 s on 4 vCPUs (AMD EPYC).", "Our DFT code, r²SCAN DFPT Γ-point phonons, permittivity and Born charges with their ground state (7 atoms, 100 k-points, 600-point k-mesh for the density and further k-points of its own for the field's response): 37 s on 16 vCPUs (AMD EPYC).", "pydefect, finite-size charge corrections, 22 runs: 2 to 3 s each on 4 vCPUs (AMD EPYC), summing to 49 s.", "Its runs, timed or not, include those on the perfect crystal, and any on an element, but not those behind its hull of competing phases."]}}